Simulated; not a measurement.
{"formula": "ScFe4Ge2", "space_group": "P4_2/mnm", "property": "magnetic ground state among collinear orders", "method": {"name": "r²SCAN", "program": "dft", "known_error": "On metals of V to Ni other than oxides and halides in our tests, it told rightly whether a magnet has a net moment or is an antiferromagnet in 82 of 96, made strong magnets' net moments 14% too large on average, and gave moments to 13 of 22 that have no magnetic order. Its competing phases and elements may have used any of our builds. Put on one zero, their energies agreed within 0.13 meV per atom in nine of ten, but about one magnetic run in fifty ended in another state."}, "notes": ["The moments are spins alone, and a site's is that within a sphere whose radius is about 0.4 of its atom's shortest bond.", "r²SCAN puts the magnetic metals Cr, Fe and Co too low in energy beside many of their compounds, so one that has been made can seem unstable, most of all where that element is among its competing phases.", "Plain r²SCAN's moments in the antiferromagnetic metals that we tested were about right where the measured ones are large, but 1 to 2 μB too high where those are about 2 μB or less. Plain r²SCAN also gives moments, small or large, to many metals that have no magnetic order."], "caution": "Some of these results are doubtful; see the notes after them.", "structure": {"cell": {"a": 7.052, "c": 3.997}, "sites": [["Sc", "2a", 0, 0, 0], ["Fe", "8i", 0.1407, 0.6006, 0], ["Ge", "4f", 0.29, 0.29, 0]], "relaxed_in": "r²SCAN", "starting_structure": "a calculated one, made by putting other elements into a structure from the Materials Project or the Crystallography Open Database and relaxing it with the learned potential PET-OMat"}, "values": {"magnetic_order": "antiferromagnetic", "kind_of_order_is_decided_in_this_method": true, "net_moment_μB_per_formula_unit": 0.0, "site_moments_μB": {"Fe": [2.6, -2.6]}, "list_of_orders": [{"order": "the ground state's order (spins opposed in none of the Fe–Fe pairs at 2.44 Å, none at 2.58 Å, half at 2.64 Å, half at 4.57 Å and all at 4.59 Å)", "energy_meV_per_magnetic_atom": -23}, {"order": "spins opposed in none of the Fe–Fe pairs at 2.44 Å, none at 2.58 Å, half at 2.64 Å, half at 4.57 Å and none at 4.59 Å", "energy_meV_per_magnetic_atom": -3.2}, {"order": "parallel spins", "energy_meV_per_magnetic_atom": 0}, {"order": "spins opposed in all of the Fe–Fe pairs at 2.44 Å, none at 2.58 Å, half at 2.64 Å, half at 4.57 Å and all at 4.59 Å", "energy_meV_per_magnetic_atom": 24}]}, "ground_state": {"method": "r²SCAN", "program": "dft", "energy_above_hull_meV_per_atom": 74}, "notes_on_the_results": {"notes": ["By their coarse meshes of k-points, the list's energies can be several meV off.", "In a separate calculation of its elastic constants at 0 K, a strain lowered the structure's energy, so it came out mechanically unstable. These values are for it undistorted.", "Spins are parallel out to 2.58 Å, and opposed in half of the Fe–Fe pairs at 2.64 Å.", "This is the lowest state found from 27 collinear starts. The list's distances and energies, per Fe, are from rougher runs with fewer k-points, on one structure close to the final one. With the two compared states relaxed and with the full k-points, this state lies 6.5 meV per Fe below parallel spins. The list leaves out further states, from +72 up.", "In its magnetic order, a distortion shifts atoms by up to 0.03 Å, which is averaged out in the structure that is given."]}}